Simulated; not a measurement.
{"material": "amorphous SiO₂/largely crystalline HfO₂ with an oxide layer of Ge, at 3.6×10¹⁴ cations/cm²", "family": "thinner and thicker dipole layers between amorphous silica and largely crystalline hafnia", "design": {"dopant": "Ge", "codopant": null, "share": 50, "cations": 4}, "added_cations_1e14_per_cm2": {"Ge": 3.63}, "method": "Learned potentials made this structure. NEP89 quenched the two films, and PET-MAD relaxed them, and then, with every mass set to 25 u, melted the middle of the stack at 5000 K, held it at 3200 K for 4.5 ps, cooled it to 1400 K in 9 ps and then to 100 K, and relaxed it. r²SCAN at 500 eV (PAW, Γ point, dipole correction) then relaxed it for up to 12 steps, towards 0.12 eV/Å. Atoms tagged 0 stayed where the potentials put them, and those tagged 2 moved as one body. The undoped stacks' and crystalline oxides' values were calculated beforehand in the DFT code, with the same PAW files. A threshold shift is the vacuum step of a blank, which is the same stack with a layer of HfO₂, less this stack's. The blank's layer has as many cations as this one. What HSE06 adds to the blank is taken from a blank with eight. No cell was tested for whether bonds still join the silica to the hafnia.", "check_against_measurements": "At this dose the method failed its check. With La, Al and Y, mean shifts from the blank were 0.165 V off, where predicting no shift gives 0.166, though the three came out in the measured order. From the stack with no layer, which wasn't the check's zero, they were 0.05 V off. The measured values were interpolated or scaled from other doses, and the other elements and quantities are unchecked at this one. No measured shift was compared for Ge.", "limits": "There is no silicon channel, gate metal or fixed charge, and the layer was put at the interface by hand. The potentials have no explicit long-range electrostatics. PET-MAD's energies favour large dipoles more than r²SCAN's do, so it probably exaggerates differences between layers. The slab's free faces can set its gap. The melt's height is fixed by an assumed volume for each oxide, which the added thickness mostly repeats.", "note": "This is one small glass. Its step scatters from glass to glass by 0.6 to 1.2 V, depending on the layer, so only the mean of many is a prediction. A state's shares are as the DFT code divides it among the atoms, and another division would give other shares.", "zero_of_the_shifts": "The blank only adds HfO₂ to HfO₂, which should shift nothing, yet its vacuum step lies 0.21 ± 0.05 V from that of the stack with no layer, for an unknown cause. So the zero of these shifts is unsure by about that much, and those from the blank were mostly more negative than the measured ones.", "threshold_shift_of_all_cells_V": {"mean": 0.013, "standard_error": 0.075, "cells": 125, "mean_from_the_stack_with_no_layer": 0.232}, "r2SCAN": {"vacuum_step_hafnia_less_silica_eV": 1.278, "slab_gap_eV": 0.73, "highest_filled_state_shares": {"O": 0.95, "Si": 0.01, "Hf": 0.03, "Ge": 0.0}, "lowest_empty_state_shares": {"O": 0.54, "Si": 0.1, "Hf": 0.0, "Ge": 0.35}, "threshold_shift_V": -2.68, "largest_force_left_eV_per_angstrom": 0.577, "dopants": {"Ge": {"effective_coordination_number": 3.7, "oxygen_bond_angstrom": 1.749, "share_of_its_oxygens_on_Si": 0.46, "share_of_its_oxygens_on_Hf": 0.38}}, "Si_O_Si_bridges": 43, "oxygens_on_one_Si": 10, "O_O_bonds": 0}, "structure_from_the_learned_potentials": {"cell_angstrom": [10.5, 10.5, 28.0], "elements": "O O O Si O Si Si Si Si O O O Si O O Si O O Si O Si O O Si O Si O Si O Si O O O O O Si O O Si O Si O O O O O O Si O O O O O O O Si O Si Si Si Si O Si O O O O O Si O O O O Hf O Hf Hf O O O O O O O O O Hf Hf O O O Hf O Hf O O O O Hf O Hf O O O Hf O Hf Hf O O O O Hf Hf Hf O Hf Hf O Hf O O O Hf Hf Hf O O O Hf O Hf O O O O O O O O Hf O O O Ge O O O Ge Ge O Ge O O O O", "tags": "101001111001011111000011000010001111110101010010000100011110101101010100221221221222211121211122222122112111212212211112111122121221112121111222111111111111", "positions_angstrom": [[2.962, 5.507, 10.149], [8.64, 5.703, 7.607], [2.481, 10.054, 9.497], [5.654, 4.928, 6.797], [6.681, 10.021, 8.906], [6.182, 1.041, 9.207], [0.224, 5.679, 13.243], [2.59, 6.55, 11.348], [1.71, 4.853, 9.321], [6.353, 4.644, 8.243], [8.553, 8.902, 7.488], [2.299, 1.802, 11.678], [1.719, 0.686, 8.588], [8.366, 0.395, 12.145], [7.174, 5.962, 11.644], [9.328, 9.624, 11.67], [4.824, 1.164, 10.17], [5.418, 0.617, 15.214], [2.967, 1.622, 6.018], [2.766, 3.223, 5.708], [8.082, 9.222, 8.986], [2.188, 3.916, 8.076], [7.604, 7.802, 9.704], [0.934, 2.461, 10.92], [8.873, 7.211, 5.459], [7.969, 4.474, 8.453], [9.904, 9.843, 5.447], [2.728, 4.519, 6.661], [9.958, 2.158, 11.434], [0.227, 0.651, 5.988], [0.451, 7.987, 6.829], [4.494, 1.259, 5.525], [7.716, 3.224, 12.097], [9.256, 9.794, 9.995], [8.477, 4.477, 9.962], [2.901, 8.398, 9.379], [1.08, 1.719, 9.542], [6.148, 8.41, 11.881], [8.563, 2.838, 6.066], [7.584, 9.115, 15.351], [8.208, 5.837, 6.036], [7.412, 1.729, 10.044], [2.876, 1.287, 7.613], [3.837, 9.805, 12.091], [8.455, 3.114, 7.679], [5.592, 3.574, 5.931], [1.512, 6.009, 12.335], [9.53, 8.482, 6.275], [0.432, 0.506, 7.604], [6.58, 5.996, 5.989], [1.726, 0.815, 5.326], [1.947, 7.824, 10.534], [4.114, 5.325, 6.922], [0.811, 6.047, 8.615], [7.326, 1.817, 5.65], [7.39, 7.537, 11.298], [2.221, 8.339, 14.561], [6.068, 9.622, 15.536], [4.606, 8.435, 11.564], [1.43, 6.865, 7.363], [8.331, 1.858, 11.426], [1.761, 5.754, 6.212], [8.2, 4.699, 11.554], [0.988, 4.01, 10.495], [8.563, 4.352, 5.38], [3.893, 7.101, 12.124], [5.712, 1.647, 7.764], [4.415, 8.438, 9.917], [5.797, 2.002, 6.193], [8.647, 8.206, 12.041], [2.737, 7.598, 7.994], [9.898, 2.016, 5.684], [8.166, 3.107, 20.86], [9.64, 10.106, 22.245], [6.74, 8.307, 19.008], [9.642, 3.106, 22.245], [1.802, 8.356, 21.142], [6.902, 6.579, 17.071], [0.436, 4.854, 22.612], [2.916, 6.606, 20.857], [9.634, 4.943, 18.669], [5.636, 6.608, 20.663], [8.494, 1.357, 22.673], [3.243, 4.856, 22.671], [8.164, 6.609, 20.861], [9.351, 6.754, 16.941], [5.38, 3.078, 18.49], [3.315, 7.96, 16.278], [0.435, 8.357, 22.615], [4.997, 8.465, 15.261], [5.635, 10.106, 20.664], [5.012, 9.797, 18.653], [4.178, 7.993, 18.445], [0.284, 6.731, 18.432], [0.389, 3.105, 20.657], [5.684, 1.356, 22.62], [2.918, 3.106, 20.857], [8.495, 8.358, 22.674], [4.389, 3.105, 22.247], [4.435, 1.259, 18.362], [7.053, 1.358, 21.149], [3.242, 1.357, 22.67], [4.256, 6.167, 16.624], [10.345, 9.773, 14.868], [7.054, 4.857, 21.147], [4.271, 4.783, 18.776], [5.48, 6.467, 18.477], [0.348, 10.049, 18.549], [0.386, 10.105, 20.658], [6.828, 4.798, 19.009], [0.387, 6.607, 20.658], [8.496, 4.859, 22.672], [8.109, 8.36, 17.318], [7.051, 8.358, 21.15], [1.805, 4.855, 21.142], [1.201, 1.412, 19.122], [2.875, 4.864, 17.284], [3.717, 1.166, 16.212], [1.653, 4.835, 18.987], [4.386, 10.106, 22.248], [1.534, 8.456, 18.987], [8.9, 4.362, 15.542], [1.279, 0.367, 16.921], [8.145, 4.965, 17.298], [1.804, 1.357, 21.141], [9.64, 6.607, 22.245], [9.238, 2.561, 17.666], [5.684, 4.856, 22.617], [3.868, 3.128, 16.791], [4.387, 6.605, 22.247], [5.639, 3.106, 20.663], [7.741, 1.358, 17.289], [0.801, 4.485, 14.153], [2.381, 1.143, 14.711], [3.242, 8.356, 22.669], [6.379, 10.001, 17.196], [0.435, 1.357, 22.613], [6.932, 1.458, 19.039], [9.535, 5.128, 12.308], [1.744, 6.617, 16.97], [0.325, 3.206, 18.601], [2.914, 10.107, 20.858], [8.164, 10.107, 20.861], [5.683, 8.356, 22.622], [0.791, 0.68, 15.296], [6.721, 3.146, 16.981], [10.128, 1.946, 14.928], [1.124, 3.65, 16.708], [0.641, 8.58, 13.898], [10.427, 3.61, 15.388], [0.324, 9.478, 12.3], [3.452, 0.635, 11.083], [10.286, 7.055, 13.95], [9.063, 10.34, 17.488], [9.574, 8.359, 18.783], [3.62, 9.838, 17.021]]}, "structure_after_r2SCAN": {"cell_angstrom": [10.5, 10.5, 28.0], "elements": "O O O Si O Si Si Si Si O O O Si O O Si O O Si O Si O O Si O Si O Si O Si O O O O O Si O O Si O Si O O O O O O Si O O O O O O O Si O Si Si Si Si O Si O O O O O Si O O O O Hf O Hf Hf O O O O O O O O O Hf Hf O O O Hf O Hf O O O O Hf O Hf O O O Hf O Hf Hf O O O O Hf Hf Hf O Hf Hf O Hf O O O Hf Hf Hf O O O Hf O Hf O O O O O O O O Hf O O O Ge O O O Ge Ge O Ge O O O O", "tags": "101001111001011111000011000010001111110101010010000100011110101101010100221221221222211121211122222122112111212212211112111122121221112121111222111111111111", "positions_angstrom": [[2.904, 5.497, 10.236], [8.64, 5.703, 7.607], [2.411, 10.005, 9.466], [5.654, 4.928, 6.797], [6.681, 10.021, 8.906], [6.146, 1.033, 9.216], [0.081, 5.884, 13.334], [2.494, 6.519, 11.467], [1.697, 4.851, 9.34], [6.353, 4.644, 8.243], [8.553, 8.902, 7.488], [2.269, 1.843, 11.721], [1.719, 0.686, 8.588], [8.212, 0.472, 12.06], [7.113, 6.018, 11.604], [9.239, 9.752, 11.617], [4.757, 1.136, 10.146], [4.754, 1.379, 15.386], [2.967, 1.622, 6.018], [2.766, 3.223, 5.708], [8.082, 9.222, 8.986], [2.188, 3.916, 8.076], [7.597, 7.814, 9.693], [0.892, 2.462, 10.933], [8.873, 7.211, 5.459], [7.969, 4.474, 8.453], [9.904, 9.843, 5.447], [2.728, 4.519, 6.661], [9.898, 2.168, 11.385], [0.227, 0.651, 5.988], [0.451, 7.987, 6.829], [4.494, 1.259, 5.525], [7.713, 3.331, 12.093], [9.224, 9.872, 9.941], [8.469, 4.508, 9.952], [2.822, 8.361, 9.424], [1.126, 1.713, 9.567], [6.082, 8.434, 11.862], [8.563, 2.838, 6.066], [6.848, 9.878, 15.686], [8.208, 5.837, 6.036], [7.32, 1.828, 10.026], [2.876, 1.287, 7.613], [3.795, 9.831, 12.125], [8.455, 3.114, 7.679], [5.592, 3.574, 5.931], [1.5, 5.904, 12.512], [9.53, 8.482, 6.275], [0.432, 0.506, 7.604], [6.58, 5.996, 5.989], [1.726, 0.815, 5.326], [1.868, 7.772, 10.579], [4.114, 5.325, 6.922], [0.811, 6.047, 8.615], [7.326, 1.817, 5.65], [7.345, 7.592, 11.294], [1.813, 8.978, 14.749], [5.332, 10.4, 15.862], [4.531, 8.434, 11.608], [1.43, 6.865, 7.363], [8.257, 1.951, 11.408], [1.761, 5.754, 6.212], [8.191, 4.8, 11.542], [0.931, 3.999, 10.471], [8.563, 4.352, 5.38], [3.807, 7.123, 12.192], [5.712, 1.647, 7.764], [4.33, 8.416, 9.966], [5.797, 2.002, 6.193], [8.574, 8.331, 12.006], [2.737, 7.598, 7.994], [9.898, 2.016, 5.684], [7.328, 3.863, 21.175], [8.802, 10.862, 22.56], [5.914, 9.095, 19.289], [8.804, 3.862, 22.56], [0.965, 9.112, 21.457], [6.134, 7.316, 17.385], [-0.402, 5.61, 22.928], [2.078, 7.362, 21.172], [8.834, 5.692, 18.95], [4.799, 7.364, 20.978], [7.657, 2.113, 22.988], [2.406, 5.612, 22.986], [7.326, 7.365, 21.176], [8.578, 7.485, 17.203], [4.639, 3.932, 18.8], [2.505, 8.827, 16.731], [-0.403, 9.113, 22.931], [4.248, 9.236, 15.73], [4.798, 10.862, 20.979], [4.245, 10.651, 18.963], [3.385, 8.857, 18.756], [-0.507, 7.457, 18.735], [-0.448, 3.861, 20.972], [4.846, 2.112, 22.935], [2.08, 3.862, 21.172], [7.658, 9.114, 22.989], [3.552, 3.861, 22.562], [3.68, 2.134, 18.602], [6.215, 2.113, 21.464], [2.405, 2.113, 22.985], [3.463, 7.013, 17.012], [9.842, 10.331, 14.483], [6.217, 5.613, 21.462], [3.475, 5.588, 19.112], [4.689, 7.286, 18.786], [-0.485, 10.707, 18.866], [-0.451, 10.861, 20.973], [6.045, 5.569, 19.289], [-0.45, 7.363, 20.973], [7.658, 5.615, 22.988], [7.329, 9.074, 17.627], [6.213, 9.114, 21.465], [0.967, 5.61, 21.457], [0.37, 2.096, 19.267], [2.113, 5.656, 17.609], [3.179, 2.038, 16.48], [0.846, 5.598, 19.29], [3.549, 10.862, 22.563], [0.718, 9.148, 19.346], [8.292, 4.987, 15.827], [0.262, -0.033, 16.995], [7.404, 5.69, 17.553], [0.966, 2.112, 21.456], [8.802, 7.363, 22.56], [8.463, 3.327, 17.994], [4.847, 5.611, 22.932], [3.191, 4.015, 17.014], [3.55, 7.361, 22.562], [4.801, 3.861, 20.978], [6.976, 2.122, 17.632], [0.242, 4.712, 14.408], [1.569, 1.799, 15.325], [2.404, 9.112, 22.984], [5.59, 10.865, 17.483], [-0.403, 2.113, 22.928], [6.126, 2.237, 19.354], [9.512, 5.35, 12.218], [0.96, 7.383, 17.261], [-0.458, 3.954, 18.936], [2.077, 10.862, 21.173], [7.326, 10.863, 21.176], [4.845, 9.112, 22.938], [0.04, 1.003, 15.631], [5.974, 3.912, 17.258], [9.379, 2.346, 15.524], [0.404, 4.324, 17.058], [0.345, 9.016, 13.918], [9.745, 4.076, 15.741], [0.247, 9.664, 12.175], [3.427, 0.679, 11.15], [10.238, 7.364, 13.838], [8.24, 11.089, 17.882], [8.738, 9.045, 19.115], [2.83, 10.768, 17.348]]}, "run_times": ["melt and quench of 2 cells with the learned potential PET-MAD, 64 runs (156 atoms): 2,518 to 5,607 s each on 4 vCPUs (AMD EPYC, Intel Xeon).", "r²SCAN relaxation, 128 runs (156 atoms): 89 to 1,239 s each on 16 vCPUs (AMD EPYC, Intel Xeon).", "HSE06 single point, 3 runs (156 atoms): 444 to 1,556 s each on 16 vCPUs (AMD EPYC, Intel Xeon)."]}